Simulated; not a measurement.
{"formula": "K2InCl4F", "space_group": "P4/mmm", "property": "electric field gradients and quadrupole couplings", "method": {"name": "r²SCAN+rVV10", "program": "dft", "known_error": "In our tests on 74 crystals, 83 quadrupole couplings of various elements lay typically 10% from the measured ones, and within 25% four times in five, though small ones can be far off."}, "notes": ["The gradients are for atoms at rest. Vzz is the tensor's principal value of largest size. A coupling is the size of eQVzz/h, for the isotope's tabulated quadrupole moment Q (Stone, IAEA, INDC(NDS)-0833, 2021).", "Spin–orbit coupling is left out, which can move the gradients at and beside In. In our tests it moved some heavy elements' by next to nothing, and Bi's in Bi₂Se₃ by over half.", "The remaining notes are on the crystal's structure and ground state.", "The gap of a halide in r²SCAN+rVV10 is typically 25 to 35% too narrow, by our tests."], "caution": "Some of these results are doubtful; see the notes after them.", "values": {"sites": {"K": {"Vzz_1e21_V_per_m2": -0.4, "asymmetry": 0.95, "isotope": "39K", "quadrupole_coupling_size_MHz": 0.59, "highest_NQR_line_MHz": 0.336}, "In": {"Vzz_1e21_V_per_m2": 5.5, "asymmetry": 0.0, "isotope": "115In", "quadrupole_coupling_size_MHz": 103, "highest_NQR_line_MHz": 17.1}, "Cl": {"Vzz_1e21_V_per_m2": 9.84, "asymmetry": 0.08, "Vzz_axis": "at right angles to c (towards a neighbouring In)", "isotope": "35Cl", "quadrupole_coupling_size_MHz": 19.4, "highest_NQR_line_MHz": 9.73}, "F": {"Vzz_1e21_V_per_m2": 11.9, "asymmetry": 0.0}}}, "structure": {"cell": {"a": 7.132, "c": 4.225}, "sites": [["K", "2e", 0, 0.5, 0.5], ["In", "1a", 0, 0, 0], ["Cl", "4j", 0.2466, 0.2466, 0], ["F", "1b", 0, 0, 0.5]], "relaxed_in": "r²SCAN+rVV10", "starting_structure": "a calculated one, made by putting other elements into a structure from the Materials Project or the Crystallography Open Database and relaxing it with the learned potential PET-OMat"}, "ground_state": {"method": "r²SCAN+rVV10", "program": "dft", "energy_above_hull_meV_per_atom": 0, "magnetic_order": "none"}, "notes_on_the_results": {"notes": ["Among the atoms of Cl, Vzz lies along 2 different directions.", "By Löwdin's projections, Cl's p orbital along the axis of Vzz holds 1.72 electrons, and the two across it 1.93 each on average. These counts move charge from anions to cations, so they compare only between sites with like neighbours, and to about 0.03 electron. In our tests such counts followed large changes of a gradient, but not always those of about 10%.", "Where the asymmetry is near 1, Vzz's sign and axis say little."]}, "run_times": {"this_property": ["r²SCAN+rVV10 single point with electric field gradients (8 atoms, 180 k-points): 16 s on 4 vCPUs (Intel Xeon).", "r²SCAN+rVV10 single point (8 atoms, 180 k-points): 15 s on 4 vCPUs (Intel Xeon).", "Together these used 2.1 vCPU-minutes."]}}